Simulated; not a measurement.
{"material": "amorphous SiO₂/largely crystalline HfO₂ with an oxide layer of 50% Yb and 50% Zr, at 3.6×10¹⁴ cations/cm²", "family": "thinner and thicker dipole layers between amorphous silica and largely crystalline hafnia", "design": {"dopant": "Zr", "codopant": "Yb", "share": 50, "cations": 4}, "added_cations_1e14_per_cm2": {"Yb": 1.81, "Zr": 1.81}, "method": "Learned potentials made this structure. NEP89 quenched the two films, and PET-MAD relaxed them, and then, with every mass set to 25 u, melted the middle of the stack at 5000 K, held it at 3200 K for 4.5 ps, cooled it to 1400 K in 9 ps and then to 100 K, and relaxed it. r²SCAN in VASP at 420 eV (PAW, Γ point, dipole correction) then relaxed it for up to 12 steps, towards 0.12 eV/Å. Atoms tagged 0 stayed where the potentials put them, and those tagged 2 moved as one body. A threshold shift is the vacuum step of a blank, which is the same stack with a layer of HfO₂, less this stack's. The learned potential is poor for open 4f shells, so it melted Lu in place of Yb, and only the DFT relaxation tells the two apart. There Yb is trivalent, with its 4f electrons held in the core, so their levels are left out of the gap. Our DFT code has no PAW file of Eu, Gd or Yb with 4f in the core, so VASP calculated these cells. The undoped ones are our DFT code's. The blank's layer has as many cations as this one. What HSE06 adds to the blank is taken from a blank with eight. No cell was tested for whether bonds still join the silica to the hafnia.", "check_against_measurements": "At this dose the method failed its check. With La, Al and Y, mean shifts from the blank were 0.165 V off, where predicting no shift gives 0.166, though the three came out in the measured order. From the stack with no layer, which wasn't the check's zero, they were 0.05 V off. The measured values were interpolated or scaled from other doses, and the other elements and quantities are unchecked at this one. No measured shift was compared for Yb. No measured shift was compared for Zr.", "limits": "There is no silicon channel, gate metal or fixed charge, and the layer was put at the interface by hand. The potentials have no explicit long-range electrostatics. PET-MAD's energies favour large dipoles more than r²SCAN's do, so it probably exaggerates differences between layers. The slab's free faces can set its gap. The melt's height is fixed by an assumed volume for each oxide, which the added thickness mostly repeats.", "note": "This is one small glass. Its step scatters from glass to glass by 0.6 to 1.2 V, depending on the layer, so only the mean of many is a prediction. A state's shares are of its weight inside VASP's PAW spheres, and another division would give other shares.", "zero_of_the_shifts": "The blank only adds HfO₂ to HfO₂, which should shift nothing, yet its vacuum step lies 0.21 ± 0.05 V from that of the stack with no layer, for an unknown cause. So the zero of these shifts is unsure by about that much, and those from the blank were mostly more negative than the measured ones. This layer's mean shift is negative from the blank and positive from the stack with no layer, so the calculation doesn't show which way it moves a threshold.", "threshold_shift_of_all_cells_V": {"mean": -0.121, "standard_error": 0.069, "cells": 128, "mean_from_the_stack_with_no_layer": 0.092}, "r2SCAN": {"vacuum_step_hafnia_less_silica_eV": 0.263, "slab_gap_eV": 3.86, "highest_filled_state_shares": {"O": 0.94, "Si": 0.0, "Hf": 0.06, "Yb": 0.0, "Zr": 0.0}, "lowest_empty_state_shares": {"O": 0.51, "Si": 0.41, "Hf": 0.01, "Yb": 0.07, "Zr": 0.01}, "threshold_shift_V": -1.511, "largest_force_left_eV_per_angstrom": 0.116, "dopants": {"Yb": {"effective_coordination_number": 4.19, "oxygen_bond_angstrom": 2.173, "share_of_its_oxygens_on_Si": 0.67, "share_of_its_oxygens_on_Hf": 0.44}, "Zr": {"effective_coordination_number": 5.0, "oxygen_bond_angstrom": 2.064, "share_of_its_oxygens_on_Si": 0.64, "share_of_its_oxygens_on_Hf": 0.45}}, "Si_O_Si_bridges": 41, "oxygens_on_one_Si": 14, "O_O_bonds": 0}, "structure_from_the_learned_potentials": {"cell_angstrom": [10.5, 10.5, 28.0], "elements": "O O O O O O O O O O Si O O Si O Si O Si Si Si O O Si O Si Si O O O O O O O O O Si Si Si Si O O O O Si Si Si Si O O O O O O Si O Si Si Si O Si Si O O O Si O O O O O O O Hf O O Hf O O O Hf Hf O Hf O Hf Hf Hf Hf O Hf O O Hf O O O Hf Hf Hf O O O O O O O O O O O O Hf Hf O Hf Hf O O O Hf O O Hf O O O O O Hf O O O O O O Hf O O Hf O O O O Hf O O O Yb O O Zr O O Yb Zr", "tags": "00000010100110011001011100111000000101111111001101010010101110101011111111121122221111221121212211222221111222121122121111112121212212212211222211111111111", "positions_angstrom": [[5.554, 1.892, 6.269], [6.562, 4.452, 5.761], [10.26, 9.547, 7.706], [0.335, 1.472, 8.825], [4.855, 10.169, 7.633], [3.696, 0.195, 5.293], [8.624, 8.6, 11.09], [0.95, 10.071, 5.38], [4.644, 7.272, 11.172], [6.982, 8.707, 7.734], [5.445, 3.518, 6.563], [6.377, 6.758, 13.088], [3.24, 0.206, 13.891], [2.313, 3.588, 6.197], [0.058, 5.784, 7.972], [3.859, 6.771, 9.816], [3.225, 3.789, 11.486], [0.138, 5.9, 6.357], [1.889, 1.726, 8.429], [4.964, 7.684, 12.747], [4.656, 7.613, 8.538], [1.081, 4.199, 9.849], [6.623, 5.797, 14.493], [6.512, 5.404, 10.31], [2.177, 0.62, 5.753], [10.296, 10.442, 9.035], [5.221, 10.139, 15.611], [3.047, 4.455, 14.058], [1.102, 3.144, 12.934], [8.821, 9.131, 5.676], [3.919, 3.954, 6.105], [5.776, 3.847, 8.153], [0.394, 7.495, 6.008], [2.238, 0.575, 7.361], [6.264, 9.827, 5.493], [4.81, 10.481, 14.067], [7.304, 8.705, 6.121], [2.284, 4.231, 12.702], [10.222, 4.99, 9.353], [0.658, 7.952, 12.086], [8.679, 0.096, 9.395], [5.317, 9.258, 13.022], [6.753, 4.232, 13.917], [2.716, 3.852, 9.953], [7.601, 5.665, 6.203], [6.919, 4.729, 8.957], [7.69, 9.968, 10.522], [3.791, 7.233, 13.705], [7.612, 5.646, 7.826], [3.614, 5.169, 9.396], [9.173, 5.46, 5.756], [1.565, 2.212, 15.465], [2.057, 3.175, 7.744], [10.387, 9.056, 6.164], [0.429, 9.787, 10.361], [5.102, 0.3, 6.149], [6.281, 2.733, 14.512], [5.566, 8.991, 8.499], [8.73, 4.327, 9.517], [10.17, 9.134, 11.664], [0.483, 2.799, 14.389], [7.103, 7.134, 5.666], [1.335, 6.791, 15.123], [1.957, 2.213, 5.33], [1.146, 6.726, 11.182], [1.336, 4.87, 5.847], [6.222, 9.488, 9.947], [7.981, 6.437, 15.222], [7.671, 2.164, 15.205], [2.282, 7.187, 10.103], [2.862, 2.192, 9.656], [7.651, 0.381, 11.83], [6.379, 6.07, 18.443], [9.277, 5.966, 12.982], [8.275, 6.562, 19.046], [1.254, 7.186, 21.175], [9.931, 6.818, 16.909], [1.224, 6.947, 18.923], [8.253, 5.82, 22.651], [10.004, 4.521, 22.28], [4.756, 1.937, 21.178], [4.756, 5.818, 22.647], [10.102, 5.639, 18.628], [4.717, 6.982, 19.11], [1.238, 2.934, 17.459], [9.835, 0.341, 18.59], [6.502, 9.77, 22.277], [6.506, 4.524, 22.278], [7.837, 9.517, 14.916], [4.821, 3.114, 17.323], [6.502, 8.297, 20.885], [6.931, 4.26, 17.451], [1.253, 1.935, 21.179], [10.371, 9.092, 15.852], [1.252, 8.626, 22.7], [8.251, 0.568, 22.654], [6.024, 9.995, 17.389], [8.151, 2.655, 17.285], [10.001, 9.772, 22.278], [3.004, 3.047, 20.893], [10.004, 3.047, 20.892], [8.25, 8.627, 22.697], [4.757, 3.377, 22.704], [0.898, 9.502, 18.597], [8.446, 1.824, 19.082], [6.628, 7.898, 17.288], [4.792, 4.54, 18.732], [4.75, 0.568, 22.65], [10.004, 8.297, 20.888], [3.003, 8.298, 20.888], [9.736, 3.961, 17.636], [8.253, 7.185, 21.172], [3.072, 5.681, 18.561], [5.399, 5.915, 15.517], [4.752, 7.186, 21.173], [3.005, 4.521, 22.28], [1.381, 4.438, 18.815], [1.254, 5.816, 22.648], [5.006, 3.032, 15.396], [8.455, 8.323, 16.381], [6.227, 1.586, 17.553], [1.132, 1.604, 19.022], [1.246, 8.083, 17.025], [4.523, 9.889, 18.575], [8.254, 3.378, 22.704], [8.246, 9.823, 17.773], [10.001, 5.768, 20.692], [2.332, 9.82, 16.585], [8.254, 1.935, 21.18], [3.245, 1.918, 17.776], [1.253, 3.375, 22.707], [2.996, 0.519, 20.693], [10.026, 1.53, 14.18], [3.004, 5.77, 20.693], [9.999, 0.519, 20.694], [2.701, 0.095, 18.465], [4.753, 8.626, 22.701], [6.501, 0.52, 20.693], [10.03, 5.999, 14.759], [2.997, 4.405, 16.848], [1.25, 0.567, 22.652], [6.505, 5.769, 20.69], [6.506, 3.048, 20.89], [3.002, 9.773, 22.278], [10.324, 4.109, 15.053], [3.034, 7.061, 17.045], [10.022, 1.543, 17.017], [1.342, 0.063, 14.828], [9.983, 9.967, 12.988], [1.605, 5.632, 12.235], [8.289, 0.508, 13.765], [10.224, 6.266, 10.425], [5.902, 1.315, 13.666], [8.062, 6.408, 11.448], [3.326, 6.011, 15.253]]}, "structure_after_r2SCAN": {"cell_angstrom": [10.5, 10.5, 28.0], "elements": "O O O O O O O O O O Si O O Si O Si O Si Si Si O O Si O Si Si O O O O O O O O O Si Si Si Si O O O O Si Si Si Si O O O O O O Si O Si Si Si O Si Si O O O Si O O O O O O O Hf O O Hf O O O Hf Hf O Hf O Hf Hf Hf Hf O Hf O O Hf O O O Hf Hf Hf O O O O O O O O O O O O Hf Hf O Hf Hf O O O Hf O O Hf O O O O O Hf O O O O O O Hf O O Hf O O O O Hf O O O Yb O O Zr O O Yb Zr", "tags": "00000010100110011001011100111000000101111111001101010010101110101011111111121122221111221121212211222221111222121122121111112121212212212211222211111111111", "positions_angstrom": [[5.554, 1.892, 6.269], [6.562, 4.452, 5.761], [10.26, 9.547, 7.706], [0.335, 1.472, 8.825], [4.855, 10.169, 7.633], [3.696, 0.195, 5.293], [8.513, 8.714, 11.126], [0.95, 10.071, 5.38], [4.421, 7.286, 11.134], [6.982, 8.707, 7.734], [5.445, 3.518, 6.563], [5.924, 6.74, 13.13], [2.798, 0.155, 13.817], [2.313, 3.588, 6.197], [0.058, 5.784, 7.972], [3.701, 6.786, 9.757], [3.002, 3.744, 11.549], [0.138, 5.9, 6.357], [1.889, 1.726, 8.429], [4.557, 7.69, 12.729], [4.656, 7.613, 8.538], [0.954, 4.162, 9.815], [6.065, 5.752, 14.53], [6.515, 5.455, 10.291], [2.177, 0.62, 5.753], [10.296, 10.442, 9.035], [4.804, 10.144, 15.523], [2.612, 4.499, 14.081], [0.726, 3.212, 12.868], [8.821, 9.131, 5.676], [3.919, 3.954, 6.105], [5.776, 3.847, 8.153], [0.394, 7.495, 6.008], [2.238, 0.575, 7.361], [6.264, 9.827, 5.493], [4.375, 10.467, 13.983], [7.304, 8.705, 6.121], [1.97, 4.243, 12.675], [10.084, 4.952, 9.317], [0.487, 7.947, 12.02], [8.658, 0.118, 9.362], [4.915, 9.26, 12.95], [6.192, 4.203, 13.934], [2.591, 3.847, 9.986], [7.601, 5.665, 6.203], [6.919, 4.729, 8.957], [7.632, 10.053, 10.484], [3.323, 7.272, 13.624], [7.612, 5.646, 7.826], [3.502, 5.159, 9.43], [9.173, 5.46, 5.756], [1.05, 2.085, 15.378], [2.057, 3.175, 7.744], [10.387, 9.056, 6.164], [0.363, 9.846, 10.413], [5.102, 0.3, 6.149], [5.71, 2.681, 14.452], [5.566, 8.991, 8.499], [8.633, 4.174, 9.368], [10.065, 9.201, 11.703], [0.072, 2.82, 14.296], [7.103, 7.134, 5.666], [0.739, 6.882, 15.048], [1.957, 2.213, 5.33], [0.942, 6.745, 11.067], [1.336, 4.87, 5.847], [6.187, 9.498, 9.935], [7.436, 6.357, 15.224], [7.079, 2.105, 15.186], [2.102, 7.2, 9.981], [2.836, 2.199, 9.662], [7.464, 0.522, 11.737], [5.677, 6.056, 18.342], [8.94, 5.979, 13.022], [7.563, 6.546, 18.938], [0.529, 7.148, 21.066], [9.312, 6.874, 16.848], [0.525, 6.951, 18.869], [7.528, 5.782, 22.542], [9.279, 4.483, 22.17], [4.031, 1.899, 21.069], [4.031, 5.779, 22.538], [9.394, 5.657, 18.544], [4.03, 6.968, 19.001], [0.49, 2.942, 17.306], [9.189, 0.382, 18.474], [5.777, 9.731, 22.168], [5.782, 4.486, 22.169], [7.415, 9.383, 14.615], [4.109, 3.152, 17.204], [5.777, 8.259, 20.776], [6.186, 4.251, 17.339], [0.528, 1.897, 21.07], [9.757, 9.183, 15.904], [0.528, 8.588, 22.591], [7.527, 0.53, 22.545], [5.397, 10.024, 17.385], [7.417, 2.659, 17.238], [9.277, 9.733, 22.169], [2.28, 3.008, 20.784], [9.279, 3.009, 20.782], [7.526, 8.588, 22.588], [4.032, 3.339, 22.595], [0.264, 9.549, 18.556], [7.764, 1.793, 18.987], [6.023, 7.963, 17.204], [4.093, 4.525, 18.669], [4.025, 0.53, 22.54], [9.279, 8.258, 20.779], [2.279, 8.26, 20.778], [8.933, 4.028, 17.544], [7.528, 7.147, 21.063], [2.394, 5.668, 18.472], [4.821, 5.934, 15.528], [4.028, 7.147, 21.064], [2.28, 4.483, 22.171], [0.664, 4.464, 18.59], [0.53, 5.778, 22.539], [4.398, 2.902, 15.286], [7.837, 8.365, 16.263], [5.518, 1.62, 17.509], [0.407, 1.642, 18.912], [0.605, 8.147, 17.049], [3.85, 9.948, 18.51], [7.53, 3.34, 22.595], [7.585, 9.926, 17.579], [9.276, 5.73, 20.583], [1.759, 9.8, 16.551], [7.529, 1.896, 21.07], [2.533, 1.985, 17.709], [0.528, 3.337, 22.598], [2.271, 0.481, 20.584], [9.445, 1.732, 14.001], [2.279, 5.732, 20.584], [9.274, 0.481, 20.585], [2.05, 0.163, 18.398], [4.028, 8.587, 22.592], [5.776, 0.481, 20.584], [9.517, 5.959, 14.857], [2.426, 4.481, 16.722], [0.526, 0.528, 22.543], [5.78, 5.731, 20.581], [5.782, 3.01, 20.781], [2.277, 9.734, 22.169], [10.099, 4.116, 15.162], [2.36, 7.089, 17.01], [9.352, 1.623, 16.91], [0.895, 0.006, 14.75], [9.833, 10.009, 13.04], [1.427, 5.64, 12.081], [7.852, 0.549, 13.714], [10.007, 6.239, 10.372], [5.436, 1.285, 13.535], [7.697, 6.626, 11.606], [2.741, 6.117, 15.213]]}, "run_times": ["melt and quench of 2 cells with the learned potential PET-MAD, 64 runs (155 atoms): 2,494 to 3,785 s each on 4 vCPUs (AMD EPYC, Intel Xeon).", "r²SCAN relaxation in VASP, 128 runs (155 atoms): 905 to 5,719 s each on 16 vCPUs (AMD EPYC, Intel Xeon).", "HSE06 single point in VASP, 4 runs (155 atoms): 1,157 to 1,692 s each on 16 vCPUs (AMD EPYC, Intel Xeon)."]}